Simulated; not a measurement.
{"formula": "Sc4FeBi", "space_group": "C2/c", "property": "Bader charges", "method": {"name": "r²SCAN, with Bader's analysis of the density", "program": "our DFT code", "known_error": "In our tests on over 100 crystals, our DFT code's and VASP's mean charges of an element differed by 0.01 e in the median, and by about 0.3 e at most, in perchlorates, where our DFT code's match a calculation with all the electrons."}, "notes": ["A Bader charge is not an oxidation state: in a salt it's usually smaller, and in an alloy it also counts how the atoms share the space.", "Our own script averages the atoms' charges, and gives any maximum of the density on a bond between two like atoms of a non-metal or metalloid to those atoms.", "Electrons between the atoms, as in an electride, count as an atom's unless the density has a maximum there.", "The values leave out spin–orbit coupling.", "The remaining notes are on the crystal's structure and ground state.", "r²SCAN puts the magnetic metals Cr, Fe and Co too low in energy beside many of their compounds, so one that has been made can seem unstable, most of all where that element is among its competing phases.", "r²SCAN can give a metal moments that are too large, or that the real one lacks, and can choose the wrong order."], "structure": {"cell": {"a": 8.355, "b": 12.643, "c": 5.585, "beta": 112.22}, "sites": [["Sc", "8f", 0.106, 0.1666, 0.0643], ["Sc", "8f", 0.2258, 0.4268, 0.3555], ["Fe", "4e", 0, 0.9996, 0.25], ["Bi", "4e", 0, 0.6276, 0.25]], "relaxed_in": "r²SCAN", "starting_structure": "a calculated one from the Alexandria database"}, "values": {"mean_charges_e": {"Sc": 1.16, "Fe": -2.57, "Bi": -2.09}, "mean_basin_volumes_Å3": {"Sc": 15.9, "Fe": 28.8, "Bi": 44.1}}, "ground_state": {"method": "r²SCAN", "program": "our DFT code", "energy_above_hull_meV_per_atom": 62, "magnetic_order": "ferrimagnetic"}, "run_times": {"this_property": ["Our DFT code, r²SCAN single point with Bader charges (12 atoms, 320 k-points, spin-polarised): 85 s on 16 vCPUs (AMD EPYC)."]}}